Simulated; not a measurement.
{"formula": "ZrVNi", "space_group": "Amm2", "property": "Bader charges", "method": {"name": "r²SCAN, with Bader's analysis of the density", "program": "our DFT code", "known_error": "In our tests on over 100 crystals, our DFT code's and VASP's mean charges of an element differed by 0.01 e in the median, and by about 0.3 e at most, in perchlorates, where our DFT code's match a calculation with all the electrons."}, "notes": ["Sites are numbered by element in the order of the structure's list, and are given only where an element's atoms differ by 0.05 e or more.", "A Bader charge is not an oxidation state: in a salt it's usually smaller, and in an alloy it also counts how the atoms share the space.", "Our own script averages the atoms' charges, and gives any maximum of the density on a bond between two like atoms of a non-metal or metalloid to those atoms.", "Electrons between the atoms, as in an electride, count as an atom's unless the density has a maximum there.", "The remaining notes are on the crystal's structure and ground state.", "r²SCAN can give a metal moments that are too large, or that the real one lacks, and can choose the wrong order."], "structure": {"cell": {"a": 8.303, "b": 5.075, "c": 8.686}, "sites": [["Zr", "4c", 0.1991, 0, 0], ["Zr", "4c", 0.3181, 0, 0.3331], ["V", "2a", 0, 0, 0.4865], ["V", "2b", 0.5, 0, 0.8058], ["V", "4d", 0, 0.2485, 0.2467], ["Ni", "4c", 0.2538, 0, 0.6616], ["Ni", "4e", 0.5, 0.2473, 0.0616]], "relaxed_in": "r²SCAN", "starting_structure": "a calculated one from the Alexandria database"}, "values": {"mean_charges_e": {"Zr": 1.21, "V": -0.02, "Ni": -1.2}, "charges_of_unlike_sites_e": {"V1": -0.21, "V2": 0.49, "V3": -0.17, "Ni1": -1.34, "Ni2": -1.05}, "mean_basin_volumes_Å3": {"Zr": 15.1, "V": 14.3, "Ni": 16.4}}, "ground_state": {"method": "r²SCAN", "program": "our DFT code", "energy_above_hull_meV_per_atom": 77, "magnetic_order": "ferrimagnetic"}, "run_times": {"this_property": ["Our DFT code, r²SCAN single point with Bader charges (12 atoms, 480 k-points, spin-polarised): 2.0 min on 16 vCPUs (AMD EPYC)."]}}